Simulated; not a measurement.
{"formula": "Co2Pd", "space_group": "P-3m1", "property": "magnetic moments under pressure", "method": {"name": "r²SCAN, from cells of slightly less and more volume with the shape and atoms relaxed, at 0 K", "program": "dft", "known_error": "In our tests of r²SCAN on three strongly magnetic metals, the net moment's fall with pressure was within 12% of the measured one in two of them, but three times too small in YFe₂, and in 29 crystals whose d ln m/d ln V was 1 or more, another meta-GGA found no magnetic order in half, and typically differed by a factor of two in the rest."}, "notes": ["The remaining notes are on the crystal's structure and ground state.", "r²SCAN puts the magnetic metals Cr, Fe and Co too low in energy beside many of their compounds, so one that has been made can seem unstable, most of all where that element is among its competing phases.", "r²SCAN can give a metal moments that are too large, or that the real one lacks, and can choose the wrong order."], "caution": "The crystal's structure or ground state is in some doubt; see the notes after the results.", "structure": {"cell": {"a": 2.613, "c": 6.252}, "sites": [["Co", "2d", "1/3", "2/3", 0.3495], ["Pd", "1a", 0, 0, 0]], "relaxed_in": "r²SCAN", "starting_structure": "a calculated one from the Materials Project"}, "values": {"log_moment_slope_with_log_volume": 0.38, "hydrostatic_bulk_modulus_GPa": 204}, "ground_state": {"method": "r²SCAN", "program": "dft", "energy_above_hull_meV_per_atom": 107, "magnetic_order": "ferromagnetic"}, "notes_on_the_results": {"notes": ["With 2% less and more volume (steps of 0.02 in ln V), and the shape and atoms relaxed, in the same magnetic order, the pressure changes by +4.29 and −3.85 GPa, which is a bulk modulus of 204 GPa. Each 1% of volume changes a by 0.34% and c by 0.32%.", "The integral of the spin density's size, which is 1.56 μB per atom, changes by −0.75% when squeezed and by +0.76% when stretched, so d ln m/d ln V is 0.38. The net moment changes by −0.026 and +0.028 μB per formula unit.", "The remaining notes are on the crystal's structure and ground state.", "Another structure of this formula, one from Alexandria in space group I4/mmm, lies 42 meV per atom below the crystal."]}, "run_times": {"this_property": ["r²SCAN relaxation in a fixed cell, 5 runs (3 atoms, 6,561 k-points, spin-polarised): from 13 s (1 step) to 42 s (3 steps) on 16 vCPUs (Intel Xeon), summing to 2.1 min."]}}